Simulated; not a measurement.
{"formula": "Nb4VIr5", "space_group": "P4/mmm", "property": "Mössbauer parameters", "of": {"nucleus": "193Ir"}, "method": {"name": "r²SCAN", "program": "dft", "known_error": "These runs use the DFT code's usual PAW data, as the ground state did."}, "notes": ["The hyperfine field rests on the calculated magnetic order, leaves out its orbital and dipolar parts, which can be as large, and isn't given as a value. It has hardly been tested at this nucleus, and may be several times off.", "Spin–orbit coupling is left out, which can move the gradients at and beside Ir. In our tests it moved some heavy elements' by next to nothing, and Bi's in Bi₂Se₃ by over half.", "The gradients are those of the magnetic state, whose order, uneven filling of the orbitals or slight distortion can give a site a gradient or an asymmetry that the structure's symmetry forbids.", "A range runs over a site's atoms, which the magnetic state makes differ.", "The remaining notes are on the crystal's structure and ground state.", "r²SCAN can give a metal moments that are too large, or that the real one lacks, and can choose the wrong order."], "caution": "Some of these results are doubtful; see the notes after them.", "structure": {"cell": {"a": 2.846, "c": 19.028}, "sites": [["Nb", "2g", 0, 0, 0.1938], ["Nb", "2g", 0, 0, 0.3977], ["V", "1a", 0, 0, 0], ["Ir", "1d", 0.5, 0.5, 0.5], ["Ir", "2h", 0.5, 0.5, 0.0873], ["Ir", "2h", 0.5, 0.5, 0.2958]], "relaxed_in": "r²SCAN", "starting_structure": "a calculated one from the Alexandria database"}, "values": {"sites": {"Ir1": {"isomer_shift_mm_per_s": 1.12, "quadrupole_splitting_mm_per_s": {"from": 1.7, "to": 1.8}, "Vzz_1e21_V_per_m2": {"from": 11.0, "to": 11.7}, "asymmetry": 0.07, "Vzz_axis": "along c", "contact_hyperfine_field_T": null}, "Ir2": {"isomer_shift_mm_per_s": {"from": 1.09, "to": 1.23}, "quadrupole_splitting_mm_per_s": {"from": 0.76, "to": 0.83}, "Vzz_1e21_V_per_m2": {"from": 4.9, "to": 5.36}, "asymmetry": {"from": 0.09, "to": 0.19}, "Vzz_axis": "along c", "contact_hyperfine_field_T": null}, "Ir3": {"isomer_shift_mm_per_s": {"from": 1.11, "to": 1.14}, "quadrupole_splitting_mm_per_s": {"from": 0.63, "to": 0.76}, "Vzz_1e21_V_per_m2": {"from": 4.01, "to": 4.86}, "asymmetry": 0.25, "Vzz_axis": "along c", "contact_hyperfine_field_T": null}}, "mean_isomer_shift_mm_per_s": 1.14}, "ground_state": {"method": "r²SCAN", "program": "dft", "energy_above_hull_meV_per_atom": 8, "magnetic_order": "antiferromagnetic", "kind_of_order_is_decided_in_this_method": false}, "notes_on_the_results": {"notes": ["The parameters are for atoms at rest. Velocities are for the γ ray of 73 keV. The splitting has the sign of eQVzz, for the ground level's tabulated quadrupole moment Q of +751 mb (Stone, IAEA, INDC(NDS)-0833, 2021). A site's number counts its element's sites in the structure's order.", "At Ir1 the calculation gives a contact hyperfine field of size 0.0 to 0.5 T.", "At Ir2, a coarser mesh of k-points changes the quadrupole splitting by 0.09 mm/s.", "At Ir2 the calculation gives a contact hyperfine field of size 0.0 to 18.3 T.", "At Ir3, a coarser mesh of k-points changes the quadrupole splitting by 0.05 mm/s.", "At Ir3 the calculation gives a contact hyperfine field of size 0.1 T.", "By Löwdin's projections in the DFT code, Ir1's d orbitals hold 7.92 electrons, and dxy + dx²−y² − (dxz + dyz)/2 − dz² is 0.00, with z along the axis of Vzz; Ir2's d orbitals hold 7.93 electrons, and dxy + dx²−y² − (dxz + dyz)/2 − dz² is −0.04, with z along the axis of Vzz; Ir3's d orbitals hold 7.91 electrons, and dxy + dx²−y² − (dxz + dyz)/2 − dz² is +0.01, with z along the axis of Vzz. These counts move charge from anions to cations, so they compare only between sites with like neighbours, and to about 0.03 electron. A positive imbalance makes Vzz more positive, but uneven p orbitals, which aren't counted, often outweigh it.", "The isomer shift is against Ir metal, from the density at the nucleus by a straight line that is fitted to the measured shifts of 7 sites. So few sites make the known error itself unsure, and five of them are complex ions, which we calculated in salts of our own choice.", "The remaining notes are on the crystal's structure and ground state.", "The magnetic order is undecided, since the lowest states are too close to rank with confidence.", "In its magnetic order, a distortion shifts atoms by up to 0.05 Å, which is averaged out in the structure that is given."]}, "run_times": {"this_property": ["r²SCAN single point with electric field gradients (40 atoms, 156 k-points, spin-polarised): 7.4 min on 16 vCPUs (Intel Xeon).", "r²SCAN single point with electric field gradients on a coarser k-mesh as a check (40 atoms, 96 k-points, spin-polarised): 4.6 min on 16 vCPUs (Intel Xeon).", "r²SCAN single point (40 atoms, 144 k-points, spin-polarised): 6.2 min on 16 vCPUs (AMD EPYC).", "Together these used 4.8 vCPU-hours."]}}